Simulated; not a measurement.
{"formula": "Ti4VAl3", "space_group": "Pmma", "property": "magnetic ground state among collinear orders", "method": {"name": "r²SCAN", "program": "dft", "known_error": "On metals of V to Ni other than oxides and halides in our tests, it told rightly whether a magnet has a net moment or is an antiferromagnet in 82 of 96, made strong magnets' net moments 14% too large on average, and gave moments to 13 of 22 that have no magnetic order. Its competing phases and elements may have used any of our builds. Put on one zero, their energies agreed within 0.13 meV per atom in nine of ten, but about one magnetic run in fifty ended in another state."}, "notes": ["The moments are spins alone, and a site's is that within a sphere whose radius is about 0.4 of its atom's shortest bond.", "A label such as Ti1 counts that element's sites, in the structure's order.", "Plain r²SCAN's moments in the antiferromagnetic metals that we tested were about right where the measured ones are large, but 1 to 2 μB too high where those are about 2 μB or less. Plain r²SCAN also gives moments, small or large, to many metals that have no magnetic order."], "caution": "Some of these results are doubtful; see the notes after them.", "structure": {"cell": {"a": 9.218, "b": 5.745, "c": 4.891}, "sites": [["Ti", "4g", 0, 0.2448, 0], ["Ti", "4k", 0.25, 0.2469, 0.3404], ["V", "2c", 0, 0, 0.5], ["Al", "2d", 0, 0.5, 0.5], ["Al", "2e", 0.25, 0, 0.8333], ["Al", "2f", 0.25, 0.5, 0.8352]], "relaxed_in": "r²SCAN", "starting_structure": "a calculated one from the Alexandria database"}, "values": {"magnetic_order": "antiferromagnetic", "kind_of_order_is_decided_in_this_method": true, "net_moment_μB_per_formula_unit": 0.0, "site_moments_μB": {"Ti1": [0.68, -0.68], "Ti2": [0.48, -0.48], "V": [2.02, -2.02]}, "list_of_orders": [{"order": "the ground state's order (spins opposed in all of the Ti1–V pairs at 2.81 Å, all of the Ti1–Ti1 pairs at 2.95 Å, none at 4.59 Å and all of the V–V pairs at 5.78 Å)", "energy_meV_per_magnetic_atom": -43}, {"order": "parallel spins on V with Ti1 opposed", "energy_meV_per_magnetic_atom": 0}, {"order": "spins opposed in all of the Ti1–V pairs at 2.81 Å, all of the Ti1–Ti1 pairs at 2.95 Å, half at 4.59 Å and all of the V–V pairs at 5.78 Å", "energy_meV_per_magnetic_atom": 91}]}, "ground_state": {"method": "r²SCAN", "program": "dft", "energy_above_hull_meV_per_atom": 10}, "notes_on_the_results": {"notes": ["By their coarse meshes of k-points, the list's energies can be several meV off.", "Spins are parallel out to 4.89 Å, and opposed in all of the V–V pairs at 5.74 Å and in none at 6.72 Å. The spins form alternating (010) layers, 5.7 Å apart.", "This is the lowest state found from 14 collinear starts. The list's distances and energies, per V, are from rougher runs with fewer k-points, on the structure relaxed from parallel spins. With the two compared states relaxed and with the full k-points, this state lies 50 meV per V below the state whose large V spins are parallel. The list leaves out further states, from +105 up."]}}